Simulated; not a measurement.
{"series": "Ions by the loss of L from ZrF4L (L neutral), in the gas", "what_changes": "the ligand L", "about": "These values are gathered from the members' own records, and the series may have further members that aren't given here. A pair of members is compared in the methods that have both. The methods disagree on it if two put it in opposite orders, each by more than any stated margin, and it's otherwise too close to tell if one is within that margin. Signs are counted likewise. A percentage is null where the mean size is within the margin. Agreement between methods doesn't show that they're right.", "quantities": [{"quantity": "the threshold at 0 K of dissociative ionisation, in eV", "methods_and_checks": ["A threshold is the least energy that an electron has to bring for the parts at rest, with no barrier or resonance calculated, and a negative one means that the step gives out energy. Single points in PySCF, in a triple-zeta basis with diffuse functions (quadruple zeta for CCSD(T)), on ωB97X-D3(BJ) structures, with a shared spin–orbit shift and, unless the value is vertical, zero-point energy. A member may never have been made. Each ion has the lowest form that any start reached. Other isomers weren't searched for, and may lie lower. The check that follows covers only the members that are marked as within it. On 16 measured thresholds of dissociative ionisation (of halomethanes, three hydrides and three carbonyls), ωB97M-V is off by a mean of 0.25 eV (2.1%), which passes the limit of 3% that was set beforehand, as do its trends."], "members": [{"member": "e⁻ + ZrF4(C2H4) → ZrF4⁺ + C2H4 + 2 e⁻ (L = C2H4, ethylene)", "ωB97M-V": 14.14, "PBE0-D3(BJ)": 13.95, "r²SCAN-D4": 13.79, "B2GP-PLYP-D3(BJ)": 14.38, "CCSD(T)": 14.44}, {"member": "e⁻ + ZrF4(CO) → ZrF4⁺ + CO + 2 e⁻ (L = CO, carbonyl)", "ωB97M-V": 14.08, "PBE0-D3(BJ)": 13.92, "r²SCAN-D4": 13.75, "B2GP-PLYP-D3(BJ)": 14.35, "CCSD(T)": 14.41}, {"member": "e⁻ + ZrF4(PH3) → ZrF4⁺ + PH3 + 2 e⁻ (L = PH3, phosphine)", "note": "ωB97M-V is 0.36 eV from CCSD(T) for this value, so the main value is unsure.", "ωB97M-V": 14.16, "PBE0-D3(BJ)": 14.02, "r²SCAN-D4": 13.83, "B2GP-PLYP-D3(BJ)": 14.49, "CCSD(T)": 14.52}, {"member": "e⁻ + ZrF4(PMe3) → ZrF4⁺ + PMe3 + 2 e⁻ (L = PMe3, trimethylphosphine)", "ωB97M-V": 14.63, "PBE0-D3(BJ)": 14.53, "r²SCAN-D4": 14.32, "B2GP-PLYP-D3(BJ)": 14.99}, {"member": "e⁻ + ZrF4(AsH3) → ZrF4⁺ + AsH3 + 2 e⁻ (L = AsH3, arsine)", "ωB97M-V": 14.09, "PBE0-D3(BJ)": 13.93, "r²SCAN-D4": 13.73, "B2GP-PLYP-D3(BJ)": 14.43, "CCSD(T)": 14.41}, {"member": "e⁻ + ZrF4(NH3) → ZrF4⁺ + NH3 + 2 e⁻ (L = NH3, ammine)", "ωB97M-V": 14.76, "PBE0-D3(BJ)": 14.57, "r²SCAN-D4": 14.4, "B2GP-PLYP-D3(BJ)": 15.02, "CCSD(T)": 15.1}, {"member": "e⁻ + ZrF4(NHMe2) → ZrF4⁺ + HNMe2 + 2 e⁻ (L = NHMe2, dimethylamine)", "ωB97M-V": 14.95, "PBE0-D3(BJ)": 14.73, "r²SCAN-D4": 14.58, "B2GP-PLYP-D3(BJ)": 15.24}, {"member": "e⁻ + ZrF4(NMe3) → ZrF4⁺ + NMe3 + 2 e⁻ (L = NMe3, trimethylamine)", "ωB97M-V": 14.97, "PBE0-D3(BJ)": 14.73, "r²SCAN-D4": 14.58, "B2GP-PLYP-D3(BJ)": 15.28}, {"member": "e⁻ + ZrF4(py) → ZrF4⁺ + pyridine + 2 e⁻ (L = py, pyridine)", "ωB97M-V": 14.87, "PBE0-D3(BJ)": 14.66, "r²SCAN-D4": 14.5, "B2GP-PLYP-D3(BJ)": 15.17}, {"member": "e⁻ + ZrF4(NCMe) → ZrF4⁺ + MeCN + 2 e⁻ (L = NCMe, acetonitrile)", "ωB97M-V": 14.57, "PBE0-D3(BJ)": 14.37, "r²SCAN-D4": 14.21, "B2GP-PLYP-D3(BJ)": 14.84, "CCSD(T)": 14.9}, {"member": "e⁻ + ZrF4(OH2) → ZrF4⁺ + H2O + 2 e⁻ (L = OH2, aqua)", "ωB97M-V": 14.51, "PBE0-D3(BJ)": 14.29, "r²SCAN-D4": 14.16, "B2GP-PLYP-D3(BJ)": 14.75, "CCSD(T)": 14.84}, {"member": "e⁻ + ZrF4(OMe2) → ZrF4⁺ + Me2O + 2 e⁻ (L = OMe2, dimethyl ether)", "ωB97M-V": 14.68, "PBE0-D3(BJ)": 14.43, "r²SCAN-D4": 14.3, "B2GP-PLYP-D3(BJ)": 14.96}, {"member": "e⁻ + ZrF4(thf) → ZrF4⁺ + THF + 2 e⁻ (L = thf, tetrahydrofuran)", "ωB97M-V": 14.81, "PBE0-D3(BJ)": 14.56, "r²SCAN-D4": 14.43, "B2GP-PLYP-D3(BJ)": 15.1}, {"member": "e⁻ + ZrF4(SMe2) → ZrF4⁺ + Me2S + 2 e⁻ (L = SMe2, dimethyl sulfide)", "ωB97M-V": 14.52, "PBE0-D3(BJ)": 14.36, "r²SCAN-D4": 14.19, "B2GP-PLYP-D3(BJ)": 14.84}], "agreement": {"margin": 0.05, "all methods": {"on_each_member's_sign": {"agree": 14, "disagree": 0}, "on_each_pair's_order": {"agree": 79, "disagree": 0, "too_close_to_tell": 12}}, "PBE0-D3(BJ) against ωB97M-V": {"on_each_member's_sign": {"agree": 14, "disagree": 0}, "on_each_pair's_order": {"agree": 80, "disagree": 0, "too_close_to_tell": 11}, "mean_difference": -0.192, "mean_absolute_difference_as_percent_of_the_mean_size": 1.3, "mean_absolute_difference_in_changes_between_members_as_percent_of_their_mean_size": 13.8}, "r²SCAN-D4 against ωB97M-V": {"on_each_member's_sign": {"agree": 14, "disagree": 0}, "on_each_pair's_order": {"agree": 81, "disagree": 0, "too_close_to_tell": 10}, "mean_difference": -0.355, "mean_absolute_difference_as_percent_of_the_mean_size": 2.4, "mean_absolute_difference_in_changes_between_members_as_percent_of_their_mean_size": 7.2}, "B2GP-PLYP-D3(BJ) against ωB97M-V": {"on_each_member's_sign": {"agree": 14, "disagree": 0}, "on_each_pair's_order": {"agree": 81, "disagree": 0, "too_close_to_tell": 10}, "mean_difference": 0.293, "mean_absolute_difference_as_percent_of_the_mean_size": 2.0, "mean_absolute_difference_in_changes_between_members_as_percent_of_their_mean_size": 11.5}, "CCSD(T) against ωB97M-V": {"on_each_member's_sign": {"agree": 7, "disagree": 0}, "on_each_pair's_order": {"agree": 17, "disagree": 0, "too_close_to_tell": 4}, "mean_difference": 0.33, "mean_absolute_difference_as_percent_of_the_mean_size": 2.3, "mean_absolute_difference_in_changes_between_members_as_percent_of_their_mean_size": 6.5}}}, {"quantity": "the threshold at 0 K of dissociative attachment, with the electron on what remains, in eV", "methods_and_checks": ["A threshold is the least energy that an electron has to bring for the parts at rest, with no barrier or resonance calculated, and a negative one means that the step gives out energy. Single points in PySCF, in a triple-zeta basis with diffuse functions (quadruple zeta for CCSD(T)), on ωB97X-D3(BJ) structures, with a shared spin–orbit shift and, unless the value is vertical, zero-point energy. A member may never have been made. Each ion has the lowest form that any start reached. Other isomers weren't searched for, and may lie lower. Thresholds of attachment aren't checked against measurements."], "members": [{"member": "e⁻ + ZrF4(C2H4) → ZrF4⁻ + C2H4 (L = C2H4, ethylene)", "ωB97M-V": -0.22, "PBE0-D3(BJ)": -0.25, "r²SCAN-D4": -0.25, "B2GP-PLYP-D3(BJ)": -0.2, "CCSD(T)": -0.24}, {"member": "e⁻ + ZrF4(CO) → ZrF4⁻ + CO (L = CO, carbonyl)", "ωB97M-V": -0.28, "PBE0-D3(BJ)": -0.28, "r²SCAN-D4": -0.29, "B2GP-PLYP-D3(BJ)": -0.24, "CCSD(T)": -0.27}, {"member": "e⁻ + ZrF4(PH3) → ZrF4⁻ + PH3 (L = PH3, phosphine)", "ωB97M-V": -0.2, "PBE0-D3(BJ)": -0.18, "r²SCAN-D4": -0.21, "B2GP-PLYP-D3(BJ)": -0.09, "CCSD(T)": -0.16}, {"member": "e⁻ + ZrF4(PMe3) → ZrF4⁻ + PMe3 (L = PMe3, trimethylphosphine)", "ωB97M-V": 0.28, "PBE0-D3(BJ)": 0.33, "r²SCAN-D4": 0.28, "B2GP-PLYP-D3(BJ)": 0.41}, {"member": "e⁻ + ZrF4(AsH3) → ZrF4⁻ + AsH3 (L = AsH3, arsine)", "ωB97M-V": -0.27, "PBE0-D3(BJ)": -0.27, "r²SCAN-D4": -0.3, "B2GP-PLYP-D3(BJ)": -0.16, "CCSD(T)": -0.26}, {"member": "e⁻ + ZrF4(NH3) → ZrF4⁻ + NH3 (L = NH3, ammine)", "ωB97M-V": 0.4, "PBE0-D3(BJ)": 0.37, "r²SCAN-D4": 0.36, "B2GP-PLYP-D3(BJ)": 0.44, "CCSD(T)": 0.42}, {"member": "e⁻ + ZrF4(NHMe2) → ZrF4⁻ + HNMe2 (L = NHMe2, dimethylamine)", "ωB97M-V": 0.59, "PBE0-D3(BJ)": 0.53, "r²SCAN-D4": 0.54, "B2GP-PLYP-D3(BJ)": 0.66}, {"member": "e⁻ + ZrF4(NMe3) → ZrF4⁻ + NMe3 (L = NMe3, trimethylamine)", "ωB97M-V": 0.62, "PBE0-D3(BJ)": 0.52, "r²SCAN-D4": 0.54, "B2GP-PLYP-D3(BJ)": 0.7}, {"member": "e⁻ + ZrF4(py) → ZrF4⁻ + pyridine (L = py, pyridine)", "ωB97M-V": 0.51, "PBE0-D3(BJ)": 0.46, "r²SCAN-D4": 0.47, "B2GP-PLYP-D3(BJ)": 0.58}, {"member": "e⁻ + ZrF4(NCMe) → ZrF4⁻ + MeCN (L = NCMe, acetonitrile)", "ωB97M-V": 0.21, "PBE0-D3(BJ)": 0.17, "r²SCAN-D4": 0.18, "B2GP-PLYP-D3(BJ)": 0.26, "CCSD(T)": 0.22}, {"member": "e⁻ + ZrF4(OH2) → ZrF4⁻ + H2O (L = OH2, aqua)", "ωB97M-V": 0.16, "PBE0-D3(BJ)": 0.09, "r²SCAN-D4": 0.12, "B2GP-PLYP-D3(BJ)": 0.17, "CCSD(T)": 0.16}, {"member": "e⁻ + ZrF4(OMe2) → ZrF4⁻ + Me2O (L = OMe2, dimethyl ether)", "ωB97M-V": 0.32, "PBE0-D3(BJ)": 0.23, "r²SCAN-D4": 0.26, "B2GP-PLYP-D3(BJ)": 0.38}, {"member": "e⁻ + ZrF4(thf) → ZrF4⁻ + THF (L = thf, tetrahydrofuran)", "ωB97M-V": 0.45, "PBE0-D3(BJ)": 0.36, "r²SCAN-D4": 0.39, "B2GP-PLYP-D3(BJ)": 0.52}, {"member": "e⁻ + ZrF4(SMe2) → ZrF4⁻ + Me2S (L = SMe2, dimethyl sulfide)", "ωB97M-V": 0.16, "PBE0-D3(BJ)": 0.16, "r²SCAN-D4": 0.16, "B2GP-PLYP-D3(BJ)": 0.25}], "agreement": {"margin": 0.05, "all methods": {"on_each_member's_sign": {"agree": 14, "disagree": 0}, "on_each_pair's_order": {"agree": 79, "disagree": 0, "too_close_to_tell": 12}}, "PBE0-D3(BJ) against ωB97M-V": {"on_each_member's_sign": {"agree": 14, "disagree": 0}, "on_each_pair's_order": {"agree": 79, "disagree": 0, "too_close_to_tell": 12}, "mean_difference": -0.035, "mean_absolute_difference_as_percent_of_the_mean_size": 13.5, "mean_absolute_difference_in_changes_between_members_as_percent_of_their_mean_size": 14.2}, "r²SCAN-D4 against ωB97M-V": {"on_each_member's_sign": {"agree": 14, "disagree": 0}, "on_each_pair's_order": {"agree": 81, "disagree": 0, "too_close_to_tell": 10}, "mean_difference": -0.0343, "mean_absolute_difference_as_percent_of_the_mean_size": 10.3, "mean_absolute_difference_in_changes_between_members_as_percent_of_their_mean_size": 7.4}, "B2GP-PLYP-D3(BJ) against ωB97M-V": {"on_each_member's_sign": {"agree": 14, "disagree": 0}, "on_each_pair's_order": {"agree": 80, "disagree": 0, "too_close_to_tell": 11}, "mean_difference": 0.0679, "mean_absolute_difference_as_percent_of_the_mean_size": 20.3, "mean_absolute_difference_in_changes_between_members_as_percent_of_their_mean_size": 10.9}, "CCSD(T) against ωB97M-V": {"on_each_member's_sign": {"agree": 7, "disagree": 0}, "on_each_pair's_order": {"agree": 16, "disagree": 0, "too_close_to_tell": 5}, "mean_difference": 0.01, "mean_absolute_difference_as_percent_of_the_mean_size": 6.3, "mean_absolute_difference_in_changes_between_members_as_percent_of_their_mean_size": 6.5}}}]}